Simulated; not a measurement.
{"formula": "Y5Ir4Au", "space_group": "P4/mmm", "property": "Mössbauer parameters", "of": {"nucleus": "197Au"}, "method": {"name": "r²SCAN", "program": "dft", "known_error": "Those of linear gold(I) were 11 to 38% too small, and those of square-planar gold(III) up to 1.9 mm/s off, most of all where the measured one is near zero. These runs use the DFT code's usual PAW data, as the ground state did."}, "notes": ["The hyperfine field rests on the calculated magnetic order, leaves out its orbital and dipolar parts, which can be as large, and isn't given as a value. It has hardly been tested at this nucleus, and may be several times off.", "Spin–orbit coupling is left out, which can move the gradients at and beside Ir and Au. In our tests it moved some heavy elements' by next to nothing, and Bi's in Bi₂Se₃ by over half.", "The gradients are those of the magnetic state, whose order, uneven filling of the orbitals or slight distortion can give a site a gradient or an asymmetry that the structure's symmetry forbids.", "The line was fitted to shifts from −1.47 to +2.45 mm/s, so one outside that range may be further off."], "caution": "The crystal's structure or ground state is in some doubt; see the notes after the results.", "values": {"sites": {"Au": {"isomer_shift_mm_per_s": null, "quadrupole_splitting_mm_per_s": 0.57, "Vzz_1e21_V_per_m2": 5.4, "asymmetry": 0, "Vzz_axis": "along c", "contact_hyperfine_field_T": null}}}, "structure": {"cell": {"a": 3.411, "c": 17.678}, "sites": [["Y", "1a", 0, 0, 0], ["Y", "2g", 0, 0, 0.1943], ["Y", "2g", 0, 0, 0.389], ["Ir", "2h", 0.5, 0.5, 0.0976], ["Ir", "2h", 0.5, 0.5, 0.2941], ["Au", "1d", 0.5, 0.5, 0.5]], "relaxed_in": "r²SCAN", "starting_structure": "a calculated one from the Alexandria database"}, "ground_state": {"method": "r²SCAN", "program": "dft", "energy_above_hull_meV_per_atom": 0, "magnetic_order": "antiferromagnetic", "kind_of_order_is_decided_in_this_method": false}, "notes_on_the_results": {"notes": ["The parameters are for atoms at rest. Velocities are for the γ ray of 77.3 keV. The splitting has the sign of eQVzz, for the ground level's tabulated quadrupole moment Q of +547 mb (Stone, IAEA, INDC(NDS)-0833, 2021).", "At Au the isomer shift comes out as +6.18 mm/s.", "At Au the calculation gives a contact hyperfine field of zero.", "By Löwdin's projections in the DFT code, Au's d orbitals hold 9.63 electrons, and dxy + dx²−y² − (dxz + dyz)/2 − dz² is 0.00, with z along the axis of Vzz. These counts move charge from anions to cations, so they compare only between sites with like neighbours, and to about 0.03 electron. A positive imbalance makes Vzz more positive, but uneven p orbitals, which aren't counted, often outweigh it.", "The isomer shift is against a source in Pt, from the density at the nucleus by a straight line that is fitted to the measured shifts of 12 sites. It misses those by nearly a fifth of their range, so the shift isn't given as a value.", "The remaining notes are on the crystal's structure and ground state.", "The magnetic order is undecided, since the lowest states are too close to rank with confidence. DFT often gives a metal weak moments that the real one lacks, so this one's may not be real."]}, "run_times": {"this_property": ["r²SCAN single point with electric field gradients (10 atoms, 1,944 k-points, spin-polarised): 3.2 min on 16 vCPUs (Intel Xeon).", "r²SCAN single point with electric field gradients on a coarser k-mesh as a check (10 atoms, 900 k-points, spin-polarised): 4.2 min on 4 vCPUs (Intel Xeon).", "r²SCAN single point (10 atoms, 400 k-points, spin-polarised): 5.6 min on 4 vCPUs (Intel Xeon).", "Together these used 90 vCPU-minutes."]}}